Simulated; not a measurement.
{"formula": "Ba4GaSb4", "space_group": "P4_2/nmc", "property": "plasma frequency and Fermi velocity", "method": {"name": "r²SCAN+rVV10", "program": "The DFT code and BoltzTraP2 26.3.1", "known_error": "In our tests on 28 metals, its plasma frequencies missed the measured ones by 13% in the median and were mostly too high, most of all in the magnets Fe and FeSn, at 1.7 and 2.6 times the measured."}, "notes": ["BoltzTraP2 interpolated the bands from 90 irreducible k-points. The sums over the Fermi surface are at 300 K, without spin–orbit coupling. The plasma frequency is Drude's, unscreened. All electrons are taken to have one mean free path λ, which isn't calculated. Correlations that make electrons heavier are left out."], "values": {"plasma_frequency_eV": 1.8, "rms_fermi_velocity_1e5_m_per_s": 2.91, "resistivity_times_mean_free_path_1e-16_ohm_m2": 45.8, "lowest_plasma_frequency_eV": 1.75, "highest_plasma_frequency_eV": 1.82, "resistivity_times_mean_free_path_along_best_axis_1e-16_ohm_m2": 44.6, "resistivity_times_mean_free_path_along_worst_axis_1e-16_ohm_m2": 48.4}, "structure": {"origin_choice": 2, "cell": {"a": 9.941, "c": 7.161}, "sites": [["Ba", "8g", 0.25, 0.0136, 0.5507], ["Ga", "2a", 0.75, 0.25, 0.75], ["Sb", "8g", 0.25, 0.5194, 0.0459]], "relaxed_in": "r²SCAN+rVV10", "starting_structure": "a calculated one from the Alexandria database"}, "ground_state": {"method": "r²SCAN+rVV10", "program": "dft", "energy_above_hull_meV_per_atom": 47, "magnetic_order": "none"}, "notes_on_the_results": {"notes": ["The plasma frequency is 1.82 eV in the ab plane and 1.75 along c, with a root mean square of 1.80. On their own k-mesh, these sums have 0.58 states per eV and atom at the Fermi level.", "The resistivity times λ is 44.6 × 10⁻¹⁶ Ω m² in the ab plane and 48.4 along c, with a harmonic mean of 45.8."]}, "run_times": {"this_property": ["r²SCAN+rVV10 single point with band energies, 5 runs (18 atoms, 72 k-points): from 13 s (bands at 24 k-points) to 52 s (bands at 320 k-points) on 16 vCPUs (AMD EPYC), summing to 2.6 min.", "BoltzTraP2, band interpolation and Boltzmann transport, 3 runs (18 atoms, 10 bands): from 3 s (24 irreducible k-points) to 3 s (90 irreducible k-points) on 4 vCPUs (AMD EPYC), summing to 9 s.", "Together these used 43 vCPU-minutes."]}}